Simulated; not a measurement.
{"formula": "Ba3YNb2O9", "space_group": "P-3m1", "property": "magnetic ground state among collinear orders", "method": {"name": "r²SCAN", "program": "dft", "known_error": "On oxides and halides that come out as metals without a U in our tests, it told rightly whether a magnet has a net moment or is an antiferromagnet in 25 of 44, and gave moments to 32 of 38 that have no magnetic order. Its competing phases and elements may have used any of our builds. Put on one zero, their energies agreed within 0.13 meV per atom in nine of ten, but about one magnetic run in fifty ended in another state."}, "notes": ["The moments are spins alone, and a site's is that within a sphere whose radius is about 0.4 of its atom's shortest bond.", "Without a U, r²SCAN can turn an insulating oxide or halide with moments into a metal.", "r²SCAN can give a metal moments that are too large, or that the real one lacks, and can choose the wrong order."], "caution": "Some of these results are doubtful; see the notes after them.", "structure": {"cell": {"a": 5.917, "c": 7.263}, "sites": [["Ba", "1a", 0, 0, 0], ["Ba", "2d", "1/3", "2/3", 0.3304], ["Y", "1b", 0, 0, 0.5], ["Nb", "2d", "1/3", "2/3", 0.8366], ["O", "3e", 0.5, 0, 0], ["O", "6i", 0.1752, 0.8248, 0.6813]], "relaxed_in": "r²SCAN", "starting_structure": "a calculated one from the Alexandria database"}, "values": {"magnetic_order": "antiferromagnetic", "kind_of_order_is_decided_in_this_method": false, "net_moment_μB_per_formula_unit": 0.0, "site_moments_μB": {"Nb": [0.16, -0.16]}, "list_of_orders": [{"order": "parallel spins", "energy_meV_per_magnetic_atom": -3.5}, {"order": "the ground state's order (spins opposed in none of the Nb–Nb pairs at 5.92 Å and all at 5.97 Å)", "energy_meV_per_magnetic_atom": -2.5}, {"order": "no moments", "energy_meV_per_magnetic_atom": 0}]}, "ground_state": {"method": "r²SCAN", "program": "dft", "energy_above_hull_meV_per_atom": 13}, "notes_on_the_results": {"notes": ["By their coarse meshes of k-points, the list's energies can be several meV off.", "The magnetic order is undecided, since the lowest states are too close to rank with confidence. One of them has a net moment of 0.7 μB per formula unit, and the values are for another. Spins are parallel out to 5.92 Å, and opposed in all of the Nb–Nb pairs at 5.97 Å and in none at 7.23 Å. The spins form (001) layers 2.4 to 4.9 Å apart, two up and two down. The pairs that O bridges at over 140° are Nb–O–Nb at 4.16 Å (180°), all parallel.", "This is the lowest state found from nine collinear starts. The list's distances and energies, per Nb, are from rougher runs with fewer k-points, on the structure relaxed from parallel spins. With the full k-points, and relaxed only where that promised a gain, this state lies 6.4 meV per Nb below the state without moments. Relaxing this order promised next to no gain, so its structure is the one to which the parallel start relaxed.", "The ground state's Fermi level lies about 0.4 eV above a gap of about 3.1 eV, with 2 electrons between them for every 30 atoms."]}}